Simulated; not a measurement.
{"formula": "Ni2Fe3Ti(PO4)6", "space_group": "R3", "property": "relaxed structure and formation energy", "method": {"name": "r²SCAN+U (U = 2.4 eV on Ni, 2.5 eV on Fe and 1.4 eV on Ti)", "program": "dft", "known_error": "On oxides and halides with a U in our tests, it missed measured formation enthalpies by 0.03 eV per atom and volumes by 1% on average. Its competing phases and elements may have used any of our builds. Put on one zero, their energies agreed within 0.13 meV per atom in nine of ten, but about one magnetic run in fifty ended in another state."}, "notes": ["A learned potential took the relaxation's first steps, and DFT finished it. No distortion of lower symmetry was looked for, except any that an order of spins or orbitals brings, so the crystal may be unstable against one.", "The hull is built from a list of measured and predicted phases of these elements, in the same method. Most of those were relaxed by a learned potential and then loosely by DFT, which in a few left the potential's cell as it was.", "The energies of the metals with a U, and of O₂, F₂ and Cl₂, each have a shift that is fitted to measured formation enthalpies.", "The states at the Fermi level are averaged over about 0.1 eV.", "A label such as Ni1 counts that element's sites, in the structure's order.", "The formation energy is relative to Ni's fitted energy, Fe's fitted energy, Ti's fitted energy, black P (measured enthalpies usually start from red P or else from white P, which lies higher) and O₂'s fitted energy.", "Our list of phases has no other structure of this formula, so none was compared.", "The relaxed crystal is itself among the listed phases, one from the Materials Project.", "r²SCAN+U can choose the wrong magnetic order, or give one to a crystal that really has none."], "caution": "Some of these results are doubtful; see the notes after them.", "values": {"formation_energy_eV_per_atom": -2.227, "energy_above_hull_meV_per_atom": 40, "band_gap_eV": 0.0, "states_at_fermi_level_per_eV_per_atom": 0.26, "unenhanced_sommerfeld_coefficient_mJ_per_K2_per_mol_of_atoms": 0.61, "density_g_per_cm3": 3.49, "volume_Å3_per_atom": 11.92, "magnetic_order": "ferromagnetic", "kind_of_order_is_decided_in_this_method": false, "net_moment_μB_per_formula_unit": 18.26, "dimensions_of_bonding": 3, "is_polar": true, "nearest_neighbours_Å": {"P–O": 1.51, "Ti–O": 1.87, "Fe–O": 1.91, "Ni–O": 2.11}, "neighbours": {"Ni1 and Ni2": "6 O at 2.11 to 2.15 Å", "Fe1, Fe2 and Fe3": "6 O at 1.91 to 2.08 Å [FeO₆ octahedron, angles 77 to 100°]", "Ti": "6 O (3 at 1.87 and 3 at 2.02 Å) [TiO₆ octahedron, angles 78 to 97°]", "P1 and P2": "4 O at 1.51 to 1.56 Å", "O1, O5 and O6": "1 P at 1.51 to 1.52 Å and 1 Fe at 1.91 to 1.92 Å (P–O–Fe 152°)", "O2": "1 P at 1.56 Å, 1 Ti at 2.02 Å and 1 Ni at 2.15 Å", "O3": "1 P at 1.54 Å and 1 Ti at 1.87 Å (P–O–Ti 156°)", "O4, O7 and O8": "1 P at 1.54 to 1.55 Å, 1 Fe at 2.05 to 2.08 Å and 1 Ni at 2.11 Å"}, "shortest_distances_of_other_pairs_Å": {"Ni–Fe": 2.92, "Ni–Ti": 2.95}, "lowest_mixture_of_other_formulas": [{"formula": "Ni3Fe4(PO4)6", "space_group": "P-1", "share_of_atoms": 0.642, "formation_energy_eV_per_atom": -2.129, "structure_is_from": "the Materials Project"}, {"formula": "TiP2O7", "space_group": "P2_1/c", "share_of_atoms": 0.208, "formation_energy_eV_per_atom": -2.761, "structure_is_by_analogy": true}, {"formula": "FePO4", "space_group": "P-1", "share_of_atoms": 0.083, "formation_energy_eV_per_atom": -2.197, "structure_is_from": "the Materials Project"}, {"formula": "NiTi2O2(PO4)2", "space_group": "P2_1/c", "share_of_atoms": 0.052, "formation_energy_eV_per_atom": -2.706, "structure_is_from": "the Materials Project"}, {"formula": "O2", "share_of_atoms": 0.014}], "energy_above_that_mixture_meV_per_atom": 40}, "structure": {"cell": {"a": 8.542, "c": 20.381}, "sites": [["Ni", "3a", 0, 0, -0.0001], ["Ni", "3a", 0, 0, 0.5002], ["Fe", "3a", 0, 0, 0.1434], ["Fe", "3a", 0, 0, 0.6435], ["Fe", "3a", 0, 0, 0.8562], ["Ti", "3a", 0, 0, 0.3555], ["P", "9b", 0, 0.7035, 0.2487], ["P", "9b", 0.0006, 0.2962, 0.7496], ["O", "9b", 0.0054, 0.2003, 0.8113], ["O", "9b", 0.014, 0.179, 0.4235], ["O", "9b", 0.013, 0.8176, 0.3092], ["O", "9b", 0.0192, 0.8353, 0.9269], ["O", "9b", 0.139, 0.4668, 0.3545], ["O", "9b", 0.1412, 0.6768, 0.8539], ["O", "9b", 0.1675, 0.4868, 0.7406], ["O", "9b", 0.168, 0.6827, 0.2404]], "relaxed_in": "r²SCAN+U (U = 2.4 eV on Ni, 2.5 eV on Fe and 1.4 eV on Ti)", "before_relaxation": {"source": "a calculated one from the Materials Project", "space_group": "R3", "cell": {"a": 8.621, "c": 20.615}, "sites": [["Ni", "3a", 0, 0, 0], ["Ni", "3a", 0, 0, 0.5002], ["Fe", "3a", 0, 0, 0.1433], ["Fe", "3a", 0, 0, 0.6444], ["Fe", "3a", 0, 0, 0.8555], ["Ti", "3a", 0, 0, 0.3545], ["P", "9b", 0.0003, 0.7034, 0.2486], ["P", "9b", 0.0008, 0.2963, 0.7494], ["O", "9b", 0.006, 0.2015, 0.811], ["O", "9b", 0.0125, 0.1781, 0.4236], ["O", "9b", 0.0124, 0.8172, 0.3092], ["O", "9b", 0.0175, 0.8341, 0.9266], ["O", "9b", 0.1395, 0.4647, 0.3548], ["O", "9b", 0.14, 0.6759, 0.8545], ["O", "9b", 0.166, 0.4875, 0.7406], ["O", "9b", 0.1671, 0.681, 0.2408]]}}, "notes_on_the_results": {"notes": ["Through its 6 O, Ni1 shares faces with 2 Fe, and corners with 6 P. Through its 6 O, Ni2 shares faces with 1 Fe and 1 Ti, and corners with 6 P. Through its 6 O, each Fe shares a face with 1 Ni, and corners with 6 P. Through its 6 O, Ti shares a face with 1 Ni, and corners with 6 P. Through its 4 O, each P shares corners with 2 Ni, 3 Fe and 1 Ti.", "The FePO₄ in the mixture lies 17 meV per atom below a measured form, which is in space group P3_121 (COD 1518115).", "The magnetic order is undecided, since the lowest states are too close to rank with confidence.", "Occupations of the d shells' natural orbitals, out of 1 for each spin, with U = 2.5 eV on Fe and 2.4 eV on Ni and 1.4 eV on Ti: Ni1, majority 1.00 × 3, 0.99 × 2 and minority 1.00 × 2, 0.99, 0.11 × 2; Ni2, majority 1.00 × 5 and minority 1.00 × 2, 0.99, 0.11 × 2; Fe1, majority 1.00, 0.99 × 2, 0.96 × 2 and minority 0.23 × 2, 0.12 × 2, 0.08; Fe2, majority 1.00, 0.99 × 2, 0.97 × 2 and minority 0.22 × 2, 0.11 × 2, 0.08. Other sites are left out.", "The electrons with a U may settle in several states, and this is the lowest that a search found in this cell.", "Its Fermi level lies about 0.1 eV below a gap of about 2.6 eV, with 1 hole between them for every 36 atoms. A functional without exact exchange, or a high symmetry, can spread out a carrier that the real crystal traps.", "The crystal comes out as a metal with its U, which suits insulators: a U favours moments, and an order of charges or orbitals that would open a gap can be missed."]}, "run_times": {"relaxation_and_ground_state": ["The learned potential PET-OMat, first guess at the structure, which DFT may not use (36 atoms): 15 s on 4 vCPUs (AMD EPYC).", "r²SCAN+U single point, 48 runs (spin-polarised): from 13 s (36 atoms, 4×4×4 k-mesh, light settings) to 1.7 min (72 atoms, 32 k-points, light settings) on 16 vCPUs, summing to 40 min.", "r²SCAN+U single point, 2 runs (36 atoms, 16 k-points, spin-polarised, light settings): 23 to 26 s each on 4 vCPUs (AMD EPYC).", "r²SCAN+U search for the lowest filling of the orbitals, 2 runs (36 atoms, 9 k-points, spin-polarised, light settings): 54 s to 3.8 min each on 4 vCPUs (AMD EPYC).", "r²SCAN+U relaxation, 5 runs (36 atoms, 98 k-points, spin-polarised): from 59 s (7 steps) to 97 s (8 steps) on 16 vCPUs (AMD EPYC), summing to 6.1 min.", "r²SCAN+U single point (36 atoms, 4×4×4 k-mesh, light settings): 41 s on 16 vCPUs (AMD EPYC).", "r²SCAN+U single point with band energies, 2 runs (36 atoms, 6×6×6 k-mesh, spin-polarised): 58 s (bands at 3 k-points) and 1.9 min (bands at 90 k-points) on 16 vCPUs (AMD EPYC).", "Together these used 14 vCPU-hours."]}}